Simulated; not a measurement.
{"formula": "Bi2TeO6", "space_group": "P2_1/c", "property": "point defect", "of": {"defect": "Sb on Te's site"}, "method": {"name": "DD-RSH-CAM supercell at one k-point, with the atoms held where r²SCAN left them after a search in PBEsol, and corrected for its size", "program": "VASP 6.6.1, with our DFT code for the band gap and the permittivities, and pydefect 0.10.1 for the correction", "known_error": "Four deep acceptors' levels were 0.4 to 1.2 eV deeper than measured."}, "notes": ["Charges from +1 to −1 were calculated, in a supercell of 72 atoms whose images lie 10.9 Å apart. There, at one mean-value k-point, away from Γ, VASP relaxed nine defect structures with PBEsol, and then, with r²SCAN, the best at each charge that the defect held. A relaxation stops, often at its first step in the second functional, once it is predicted to gain under 4 meV more in the first or 8 meV in the second, and that gain is counted. One that runs out of steps may have up to 50 meV left. The size correction (after Kumagai and Oba) uses a static permittivity of 11.3 to 17.4 by axis.", "VASP then ran DD-RSH-CAM on four of the defect's structures and on the perfect cell, with the atoms held. Those are the states that were stable in r²SCAN or might become so, and the hybrid hasn't tested any other charge. The valence-band top is the perfect cell's highest level, moved by r²SCAN's step from its k-point to the true top, and the gap of 6.1 eV is DD-RSH-CAM's by our DFT code. These values leave out spin–orbit coupling, which narrows the ground state's gap by 0.40 eV. DD-RSH-CAM's share of exact exchange falls from 100% at short range to 24% at long range, which is the inverse of the crystal's electronic permittivity, and is half way between at 0.4 Å.", "This Sb has no valence electron left to give once the defect's charge is −1, so at +1 the further holes are on the host's atoms. Only the nearest neighbours are listed, so longer bonds may be left out.", "The remaining notes are on the crystal's structure and ground state.", "With spin–orbit coupling a gap in r²SCAN is usually too narrow, so it needn't be nearer the real one than the gap without."], "caution": "Some of these results are doubtful; see the notes after them.", "values": {"host_band_gap_eV": 6.09, "stable_charges": [1, 0, -1], "transition_levels": [{"charges": "+1/0", "above_valence_band_eV": 1.57, "below_conduction_band_eV": 4.52}, {"charges": "0/-1", "above_valence_band_eV": 1.74, "below_conduction_band_eV": 4.35}]}, "structure": {"cell": {"a": 5.453, "b": 6.813, "c": 9.426, "beta": 123.48}, "sites": [["Bi", "4e", 0.2901, 0.1055, 0.7693], ["Te", "2a", 0, 0, 0], ["O", "4e", 0.1354, 0.0913, 0.2248], ["O", "4e", 0.2648, 0.7799, 0.0977], ["O", "4e", 0.3117, 0.1455, 0.0067]], "relaxed_in": "r²SCAN", "starting_structure": "a calculated one from the Open Quantum Materials Database"}, "ground_state": {"method": "r²SCAN", "program": "our DFT code", "energy_above_hull_meV_per_atom": 27, "magnetic_order": "none"}, "notes_on_the_results": {"notes": ["As the Fermi level rises through the gap, the defect's charge goes from +1 to 0, then −1. (+1/0) lies 1.57 eV above the valence-band top and 4.52 eV below the conduction-band bottom. (0/−1) lies 1.74 eV above the valence-band top and 4.35 eV below the conduction-band bottom.", "Counting from the valence-band top, the study from r²SCAN's energies, in HSE06's gap of 4.9 eV, has (+1/0) unsettled at 0.60 eV; (0/−1) at 1.20 eV. That puts (0/−1) 3.72 eV below HSE06's conduction-band bottom. That study's energy at a charge of 0 isn't plain r²SCAN's, whose self-interaction tends to spread a carrier. The trapped hole's energy is taken from its orbital, as calculated in the same structure without that carrier.", "At a charge of −1, it has 6 O at 1.99 Å, where Te had 6 O at 1.93 Å. At a charge of 0, with one unpaired electron and 66% of the atoms' spin on one O, it has 6 O at 1.95 to 2.02 Å, where Te had 6 O at 1.93 Å. At a charge of +1, it has 6 O at 1.93 to 2.07 Å, where Te had 6 O at 1.93 Å, and 2 O atoms have moved 0.6 to 0.8 Å off their sites, and two O have formed a bond of 1.55 Å.", "At a charge of 0, DD-RSH-CAM leaves a force of 1.5 eV/Å, net of any in the perfect cell, on an atom, so that state might gain up to some tenths of an eV by relaxing. With self-interaction taken out, the study in r²SCAN traps a hole 1.20 eV from the valence-band top, at a charge of 0. Methods can differ by half an eV or more on such a carrier, even on one structure.", "At a charge of +1 at least one starting structure didn't settle, or rearranged the whole cell, and is left out.", "The charge 0 is stable by only 0.08 eV, which is within this method's error, so it may not be stable at all. In the study in r²SCAN, the last hole at a charge of +1 is bound hardly more deeply, if at all, than one that traps itself in the perfect crystal, which gains 0.76 eV with its self-interaction avoided. So it may belong or pass to the host, and that charge may not be stable. In our tests on nine oxides of Zn, Cd or main-group metals, DD-RSH-CAM's gap was always wider than the measured one, by 0.7 eV on average. So this gap may be too wide, and levels may lie nearer one edge or both than is given.", "The remaining notes are on the crystal's structure and ground state.", "The crystal's relaxation moved far from the starting structure.", "The crystal lies 27 meV per atom above another structure of this formula, one from our own calculations in space group P2_1/c too but with its atoms arranged differently.", "Another structure of this formula, one from the Materials Project in space group Cmce, lies 19 meV per atom below the crystal.", "Without spin–orbit coupling, a wide gap in r²SCAN of an oxide of Bi is typically within about 10% of the measured edge of absorption."]}, "run_times": {"this_property": ["Our DFT code, r²SCAN DFPT permittivity and Born charges with their ground state (18 atoms, 36 k-points, further k-points of its own for the field's response): 15 s on 16 vCPUs (AMD EPYC).", "Our DFT code, RPA@r²SCAN dielectric matrix at one q-point with its ground state (18 atoms, 2 k-points, 1,218 empty bands, 150 eV screening cutoff): 30 s on 16 vCPUs (Intel Xeon).", "Our DFT code, DD-RSH-CAM single point (18 atoms, 24 k-points): 70 s on 16 vCPUs (AMD EPYC).", "Our DFT code, DD-RSH-CAM's screened stand-in single point with band energies (18 atoms, 24 k-points, bands at 3 k-points): 1.8 min on 16 vCPUs (AMD EPYC).", "Our DFT code, r²SCAN single point (18 atoms, 36 k-points): 10 s on 4 vCPUs (AMD EPYC).", "Our DFT code, HSE06 single point with band energies (18 atoms, 24 k-points, bands at 3 k-points): 87 s on 16 vCPUs (AMD EPYC).", "Our DFT code, r²SCAN single point with band energies (18 atoms, 72 k-points, bands at 4 k-points): 21 s on 4 vCPUs (AMD EPYC).", "Our DFT code, r²SCAN DFPT Γ-point phonons, permittivity and Born charges with their ground state (18 atoms, 36 k-points, further k-points of its own for the field's response): 46 s on 16 vCPUs (AMD EPYC).", "pydefect, finite-size charge corrections, 14 runs: 2 to 3 s each on 4 vCPUs (AMD EPYC), summing to 33 s.", "Its runs, timed or not, include those on the perfect crystal, and the semilocal search for the defect's structures."]}}